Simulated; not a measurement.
{"formula": "CsH2PO3Se", "space_group": "Cm", "property": "effective masses", "method": {"name": "r²SCAN without spin–orbit coupling or phonons, as the bare bands' conductivity masses, averaged over each edge's carriers at 300 K", "program": "The DFT code and BoltzTraP2 26.3.1", "known_error": "We have no test on bands as narrow as its holes', whose masses depend strongly on the functional, and whose real carriers often hop as small polarons, while in our tests the electrons' masses of 12 semiconductors were 8% off HSE06's."}, "notes": ["A carrier's mass is the harmonic mean over directions.", "The distance to the next band is the least at one k-point, among the states within 0.1 eV of the edge.", "Coordinates of k are in the reciprocal axes of the conventional cell.", "The remaining notes are on the crystal's structure and ground state.", "The gap in r²SCAN is typically 20 to 30% too narrow, by our tests."], "values": {"electron_mass_mₑ": 0.46, "electron_masses_by_direction_mₑ": {"at 18° from [10−1]": 0.35, "along b": 0.54, "at 16° from [101]": 0.56}, "electron_density_of_states_mass_mₑ": 0.46, "effective_density_of_conduction_states_at_300_K_per_cm3": 7.8e+18, "conduction_bottom_at": "Γ", "distance_to_the_next_conduction_band_eV": 1.01, "hole_mass_mₑ": 5.0, "hole_masses_by_direction_mₑ": {"at 2° from a": 3.3, "along b": 3.8, "at 2° from the normal to the ab plane": 29}, "hole_density_of_states_mass_mₑ": 10, "effective_density_of_valence_states_at_300_K_per_cm3": 8.2e+20, "valence_top_at": "zone-boundary point k = (0, 0, 0.5)", "distance_to_the_next_valence_band_eV": 0.0}, "structure": {"cell": {"a": 6.762, "b": 6.632, "c": 6.539, "beta": 104.81}, "sites": [["Cs", "2a", 0, 0, 0], ["H", "4b", 0.1607, 0.2065, 0.5879], ["P", "2a", 0.4912, 0, 0.5219], ["O", "2a", 0.2676, 0, 0.5261], ["O", "4b", 0.0978, 0.3133, 0.6599], ["Se", "2a", 0.5545, 0, 0.2191]], "relaxed_in": "r²SCAN", "starting_structure": "a calculated one from the Open Quantum Materials Database"}, "ground_state": {"method": "r²SCAN", "program": "dft", "energy_above_hull_meV_per_atom": 8, "magnetic_order": "none"}, "notes_on_the_results": {"notes": ["The valence band comes within 0.02 eV of its top at Γ too."]}, "run_times": {"this_property": ["r²SCAN single point with band energies (8 atoms, 75 k-points, bands at 115 k-points): 13 s on 4 vCPUs (Intel Xeon).", "r²SCAN single point with band energies, 4 runs (8 atoms, 75 k-points): from 7 s (bands at 296 k-points) to 14 s (bands at 320 k-points) on 16 vCPUs (Intel Xeon), summing to 39 s.", "BoltzTraP2, band interpolation and Boltzmann transport (8 atoms, 3 bands, 638 irreducible k-points): 7 s on 4 vCPUs (AMD EPYC).", "Together these used 12 vCPU-minutes."]}}